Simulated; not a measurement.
{"formula": "Ca6TiO8", "space_group": "Fm-3m", "property": "infrared spectrum", "method": {"name": "r²SCAN, from the harmonic vibrations at Γ and the Born charges", "program": "dft", "known_error": "In our tests of r²SCAN on 200 measured infrared and Raman lines of 41 crystals, half of the frequencies were within 1.6% and nine in ten within 7%, soft ones worst, but no intensity was compared with a measurement."}, "notes": ["By symmetry, the optical modes are A1g + Eg + 2T2g, seen in Raman spectra alone; 6T1u, seen in infrared spectra alone; and A2u + Eu + T1g + 3T2u, seen in neither.", "Only a few kinds of bond are examined in naming a mode's motion, so it may also stretch others.", "The lines are at their harmonic, transverse frequencies. Stability away from Γ wasn't calculated. Intensities are areas, averaged over directions and for a mole of the formula as it's written. A relative one has the largest as 100, and is null where symmetry forbids the line. Only the main shares of the kinetic energy are given.", "The remaining notes are on the crystal's structure and ground state.", "In a wide-gap oxide of Ti, V, Nb, Ta, Mo or W, the gap in r²SCAN is typically 0 to 15% below the measured edge of absorption, by our tests."], "caution": "Some of these results are doubtful; see the notes after them.", "values": {"infrared_active_lines": 6, "strongest_line_cm-1": 252, "its_intensity_km_per_mol": 4019, "total_intensity_km_per_mol": 11990, "highest_polar_longitudinal_frequency_cm-1": 614, "lines": [{"frequency_cm-1": 131, "symmetry": "T2u", "relative_intensity": null, "raman_active": false, "kinetic_energy": "Ca 97%"}, {"frequency_cm-1": 184, "symmetry": "T1u", "relative_intensity": 14, "raman_active": false, "kinetic_energy": "Ca 55%, Ti 44%"}, {"frequency_cm-1": 204, "symmetry": "T2u", "relative_intensity": null, "raman_active": false, "kinetic_energy": "Ca 93%"}, {"frequency_cm-1": 213, "symmetry": "Eu", "relative_intensity": null, "raman_active": false, "kinetic_energy": "Ca 100%"}, {"frequency_cm-1": 252, "symmetry": "T1u", "relative_intensity": 100, "raman_active": false, "kinetic_energy": "O 51%, Ca 48%"}, {"frequency_cm-1": 303, "symmetry": "T1u", "relative_intensity": 89, "raman_active": false, "kinetic_energy": "Ca 76%, O 24%"}, {"frequency_cm-1": 322, "symmetry": "T1g", "relative_intensity": null, "raman_active": false, "kinetic_energy": "O 100%", "motion": "turns TiO₆ groups"}, {"frequency_cm-1": 338, "symmetry": "T2u", "relative_intensity": null, "raman_active": false, "kinetic_energy": "O 90%", "motion": "bends TiO₆ groups"}, {"frequency_cm-1": 354, "symmetry": "T1u", "relative_intensity": 51, "raman_active": false, "kinetic_energy": "O 79%, Ca 21%"}, {"frequency_cm-1": 370, "symmetry": "T2g", "relative_intensity": null, "raman_active": true, "kinetic_energy": "O 100%"}, {"frequency_cm-1": 379, "symmetry": "Eg", "relative_intensity": null, "raman_active": true, "kinetic_energy": "O 100%", "motion": "stretches Ti–O antisymmetrically"}, {"frequency_cm-1": 404, "symmetry": "A2u", "relative_intensity": null, "raman_active": false, "kinetic_energy": "Ca 100%"}, {"frequency_cm-1": 416, "symmetry": "T1u", "relative_intensity": 29, "raman_active": false, "kinetic_energy": "O 48%, Ca 31%, Ti 21%", "motion": "stretches Ti–O antisymmetrically"}, {"frequency_cm-1": 454, "symmetry": "T1u", "relative_intensity": 15, "raman_active": false, "kinetic_energy": "O 66%, Ti 22%", "motion": "bends TiO₆ groups"}, {"frequency_cm-1": 514, "symmetry": "T2g", "relative_intensity": null, "raman_active": true, "kinetic_energy": "O 100%", "motion": "bends TiO₆ groups"}, {"frequency_cm-1": 587, "symmetry": "A1g", "relative_intensity": null, "raman_active": true, "kinetic_energy": "O 100%", "motion": "stretches Ti–O symmetrically"}]}, "structure": {"cell": {"a": 9.416}, "sites": [["Ca", "24d", 0, 0.25, 0.25], ["Ti", "4a", 0, 0, 0], ["O", "8c", 0.25, 0.25, 0.25], ["O", "24e", 0.2131, 0, 0]], "relaxed_in": "r²SCAN", "starting_structure": "a calculated one from the Alexandria database"}, "ground_state": {"method": "r²SCAN", "program": "dft", "energy_above_hull_meV_per_atom": 15, "magnetic_order": "none"}, "notes_on_the_results": {"notes": ["The second strongest line, at 303 cm⁻¹, is 89% as strong as the strongest, so a small error could make them change places.", "The Born charges, as means over directions and each element's atoms, are 2.34 for Ca, 4.60 for Ti and −2.33 for O. A line's dipole needn't follow from the mean Born charges, since their principal values run from 1.49 to 3.13 for Ca. A flat surface's strongest phonon polariton, at which the permittivity is −1, lies at 567 cm⁻¹."]}, "run_times": {"this_property": ["r²SCAN DFPT Γ-point phonons, permittivity and Born charges with their ground state (15 atoms, 4×4×4 k-mesh, further k-points of its own for the field's response): 2.3 min on 4 vCPUs (Intel Xeon Platinum 8259CL)."]}}